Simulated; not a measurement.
{"material": "amorphous SiO₂/largely crystalline HfO₂ with an oxide layer of 50% Hg and 50% Lu", "family": "dipole layers between amorphous silica and largely crystalline hafnia", "design": {"dopant": "Lu", "codopant": "Hg", "share": 50}, "added_cations_1e14_per_cm2": {"Hg": 3.63, "Lu": 3.63}, "method": "Learned potentials made this structure. NEP89 quenched the two films, and PET-MAD relaxed them, and then, with every mass set to 25 u, melted the middle of the stack at 5000 K, held it at 3200 K for 4.5 ps, cooled it to 1400 K in 9 ps and then to 100 K, and relaxed it. r²SCAN at 500 eV (PAW, Γ point, dipole correction) then relaxed it for up to 12 steps, towards 0.12 eV/Å. Atoms tagged 0 stayed where the potentials put them, and those tagged 2 moved as one body. The undoped stacks' and crystalline oxides' values were calculated beforehand in the DFT code, with the same PAW files. A threshold shift is the vacuum step of a blank, which is the same stack with a layer of HfO₂, less this stack's.", "check_against_measurements": "This method missed its check: for six elements, differences between mean shifts were 0.32 V off, where 0.25 was allowed and predicting no change gives 0.44. That supports a large change's direction, and not its size. The other quantities are unchecked. No measured shift was compared for Hg. No measured shift was compared for Lu.", "limits": "There is no silicon channel, gate metal or fixed charge, and the layer was put at the interface by hand. The potentials have no explicit long-range electrostatics. PET-MAD's energies favour large dipoles more than r²SCAN's do, so it probably exaggerates differences between layers. The slab's free faces can set its gap. The melt's height is fixed by an assumed volume for each oxide, which the added thickness mostly repeats.", "note": "This is one small glass. Its step scatters from glass to glass by 0.6 to 1.2 V, depending on the layer, so only the mean of many is a prediction. A state's shares are as the DFT code divides it among the atoms, and another division would give other shares.", "zero_of_the_shifts": "The blank only adds HfO₂ to HfO₂, which should shift nothing, yet its vacuum step lies 0.26 ± 0.05 V from that of the stack with no layer, for an unknown cause. So the zero of these shifts is unsure by about that much, and those from the blank were mostly more negative than the measured ones.", "r2SCAN": {"vacuum_step_hafnia_less_silica_eV": -0.198, "slab_gap_eV": 1.436, "highest_filled_state_shares": {"Si": 0.0, "O": 0.95, "Hf": 0.05, "Hg": 0.0, "Lu": 0.0}, "lowest_empty_state_shares": {"Si": 0.02, "O": 0.45, "Hf": 0.0, "Hg": 0.51, "Lu": 0.02}, "threshold_shift_V": -1.586, "largest_force_left_eV_per_angstrom": 1.049, "dopants": {"Hg": {"effective_coordination_number": 2.51, "oxygen_bond_angstrom": 2.087, "share_of_its_oxygens_on_Si": 0.7, "share_of_its_oxygens_on_Hf": 0.2}, "Lu": {"effective_coordination_number": 5.03, "oxygen_bond_angstrom": 2.201, "share_of_its_oxygens_on_Si": 0.68, "share_of_its_oxygens_on_Hf": 0.37}}, "Si_O_Si_bridges": 39, "oxygens_on_one_Si": 18, "O_O_bonds": 0}, "structure_from_the_learned_potentials": {"cell_angstrom": [10.5, 10.5, 29.0], "elements": "Si Si Si O O Si O Si O O O O O Si O Si O Si O O O Si O O Si O O O O O Si Si Si O Si Si O Si O O O O Si O Si O O O O O Si Si O O O Si Si O O O Si O O Si O O O O O O O O O O Hf O Hf Hf Hf O O Hf O O O O O O Hf Hf O Hf Hf O O Hf Hf O O Hf Hf Hf O O O Hf O Hf O Hf Hf O O O O O Hf O O Hf O O O O O O O O O O Hf O O O O O Hf O O Hf O O O Hf Hg O O O Hg O Hg Lu Lu O O Lu Lu O O O O Hg", "tags": "011111111000010101011101111100100011001111100111110000000001000010010111211122221121122112212122121221212111221211121122111121211211222121222221111111111111111111", "positions_angstrom": [[6.223, 4.49, 6.472], [6.236, 4.165, 9.604], [8.444, 3.037, 10.937], [10.17, 3.56, 13.942], [8.74, 9.026, 14.012], [0.432, 6.012, 10.565], [0.922, 4.956, 9.412], [2.85, 4.272, 14.359], [3.576, 4.031, 12.942], [4.187, 0.811, 5.821], [7.568, 8.087, 5.923], [6.368, 3.982, 8.0], [7.666, 4.291, 5.724], [2.936, 6.17, 16.417], [9.73, 7.758, 7.404], [5.334, 1.018, 13.398], [4.166, 2.169, 8.016], [0.141, 5.049, 13.603], [9.373, 4.705, 7.658], [8.382, 4.493, 11.69], [2.256, 1.724, 11.742], [3.216, 0.46, 11.474], [4.89, 8.663, 6.276], [2.426, 9.638, 10.98], [9.077, 9.862, 15.394], [6.922, 5.605, 9.882], [6.707, 9.53, 10.557], [6.623, 0.098, 13.37], [3.679, 10.112, 8.115], [10.27, 10.38, 7.132], [6.917, 9.444, 8.987], [9.988, 9.17, 8.146], [6.169, 7.696, 6.732], [6.127, 0.39, 8.297], [8.079, 5.966, 10.937], [5.018, 3.821, 12.235], [9.416, 6.224, 5.375], [9.2, 7.764, 5.87], [9.654, 3.122, 9.855], [4.937, 4.168, 10.619], [1.362, 0.969, 16.541], [7.754, 7.164, 11.937], [1.061, 8.941, 10.442], [8.571, 9.499, 8.823], [10.389, 3.931, 8.671], [4.038, 0.142, 12.839], [8.73, 1.699, 11.826], [7.076, 2.872, 10.123], [1.331, 7.335, 10.682], [7.954, 9.441, 16.526], [9.216, 4.729, 6.028], [3.746, 9.859, 6.495], [6.428, 7.874, 8.356], [5.076, 3.48, 5.866], [2.205, 9.547, 5.954], [0.645, 10.102, 5.799], [0.906, 2.618, 6.129], [0.977, 9.071, 8.766], [0.717, 1.18, 5.327], [6.069, 4.777, 13.048], [3.995, 2.358, 6.395], [5.842, 6.102, 6.434], [2.51, 2.918, 6.003], [4.596, 0.791, 8.778], [4.295, 0.883, 10.333], [0.59, 2.769, 7.749], [10.373, 3.712, 5.452], [10.257, 9.535, 11.183], [10.183, 8.895, 5.104], [1.644, 5.313, 14.13], [4.865, 1.679, 14.816], [0.324, 5.323, 12.014], [9.82, 4.608, 22.074], [2.615, 9.392, 18.61], [8.008, 4.428, 18.079], [3.596, 1.564, 18.0], [1.071, 0.474, 22.367], [6.32, 8.382, 23.464], [2.816, 3.135, 23.466], [6.32, 9.856, 22.075], [2.832, 3.969, 18.549], [9.831, 1.912, 19.699], [6.319, 1.883, 21.882], [1.058, 0.663, 19.905], [10.479, 9.262, 16.013], [4.568, 1.839, 23.839], [1.07, 1.844, 23.839], [4.496, 0.688, 20.242], [6.295, 2.13, 19.736], [9.819, 3.137, 23.467], [2.821, 9.858, 22.081], [9.76, 7.096, 19.733], [6.316, 3.134, 23.466], [0.876, 5.923, 20.183], [1.07, 7.092, 23.84], [9.823, 8.386, 23.468], [3.29, 1.413, 16.051], [2.82, 1.886, 21.881], [5.858, 8.764, 18.738], [4.569, 0.472, 22.366], [4.567, 5.72, 22.36], [7.754, 9.973, 18.446], [6.323, 7.132, 21.877], [4.847, 5.998, 20.237], [8.065, 1.839, 23.838], [0.885, 10.049, 17.945], [8.255, 3.717, 16.209], [2.879, 2.281, 19.813], [8.07, 7.089, 23.833], [1.069, 5.725, 22.364], [6.485, 7.145, 19.754], [1.066, 4.286, 23.893], [8.193, 8.427, 19.688], [1.001, 3.152, 20.107], [10.096, 3.194, 17.964], [4.568, 4.28, 23.888], [0.919, 4.613, 18.67], [3.92, 6.374, 17.65], [9.826, 1.888, 21.883], [2.82, 8.384, 23.466], [2.315, 7.525, 15.823], [1.506, 5.448, 16.902], [0.133, 8.206, 18.328], [6.178, 7.016, 14.993], [8.068, 4.281, 23.889], [8.112, 5.907, 20.262], [9.822, 9.858, 22.08], [9.624, 5.818, 18.079], [8.013, 0.708, 20.248], [6.319, 4.606, 22.074], [4.386, 10.111, 18.464], [6.269, 0.784, 18.24], [4.571, 7.087, 23.833], [2.818, 7.135, 21.88], [9.83, 7.138, 21.88], [4.095, 10.07, 16.387], [8.068, 5.72, 22.362], [6.128, 3.47, 18.126], [2.816, 4.608, 22.078], [8.069, 0.47, 22.367], [4.572, 9.529, 23.891], [8.068, 9.53, 23.892], [1.072, 9.534, 23.896], [4.705, 4.82, 18.66], [5.092, 8.513, 15.579], [9.75, 6.144, 14.483], [8.121, 3.174, 19.675], [9.415, 6.385, 10.116], [0.302, 1.623, 11.952], [4.622, 3.276, 20.175], [7.02, 4.043, 14.665], [0.272, 7.162, 16.288], [7.9, 7.119, 13.97], [2.272, 2.931, 15.08], [9.221, 0.918, 15.067], [8.143, 9.965, 12.012], [10.288, 2.495, 15.787], [3.748, 5.094, 15.449], [6.59, 5.922, 18.172], [9.536, 0.508, 18.208], [5.533, 2.301, 12.399], [4.288, 7.442, 12.269]]}, "structure_after_r2SCAN": {"cell_angstrom": [10.5, 10.5, 29.0], "elements": "Si Si Si O O Si O Si O O O O O Si O Si O Si O O O Si O O Si O O O O O Si Si Si O Si Si O Si O O O O Si O Si O O O O O Si Si O O O Si Si O O O Si O O Si O O O O O O O O O O Hf O Hf Hf Hf O O Hf O O O O O O Hf Hf O Hf Hf O O Hf Hf O O Hf Hf Hf O O O Hf O Hf O Hf Hf O O O O O Hf O O Hf O O O O O O O O O O Hf O O O O O Hf O O Hf O O O Hf Hg O O O Hg O Hg Lu Lu O O Lu Lu O O O O Hg", "tags": "011111111000010101011101111100100011001111100111110000000001000010010111211122221121122112212122121221212111221211121122111121211211222121222221111111111111111111", "positions_angstrom": [[6.223, 4.49, 6.472], [6.409, 4.144, 9.591], [8.609, 2.951, 10.931], [10.575, 3.319, 13.76], [9.303, 8.827, 13.7], [0.654, 5.934, 10.501], [1.011, 4.938, 9.278], [3.168, 4.06, 14.242], [3.773, 3.757, 12.781], [4.187, 0.811, 5.821], [7.568, 8.087, 5.923], [6.368, 3.982, 8.0], [7.666, 4.291, 5.724], [3.719, 5.884, 16.257], [9.73, 7.758, 7.404], [5.685, 0.773, 13.184], [4.166, 2.169, 8.016], [0.442, 4.855, 13.488], [9.373, 4.705, 7.658], [8.589, 4.382, 11.727], [2.428, 1.326, 12.231], [3.367, 0.266, 11.493], [4.89, 8.663, 6.276], [2.672, 9.437, 10.911], [9.845, 9.484, 15.127], [7.143, 5.561, 9.924], [6.711, 9.363, 10.526], [6.959, -0.172, 13.215], [3.679, 10.112, 8.115], [10.27, 10.38, 7.132], [6.908, 9.421, 8.899], [9.988, 9.17, 8.146], [6.169, 7.696, 6.732], [6.127, 0.39, 8.297], [8.296, 5.854, 11.011], [5.274, 3.543, 12.198], [9.416, 6.224, 5.375], [9.2, 7.764, 5.87], [9.83, 3.083, 9.899], [5.164, 4.127, 10.647], [2.042, 0.609, 16.387], [7.949, 7.011, 12.063], [1.261, 8.818, 10.37], [8.571, 9.499, 8.823], [10.389, 3.931, 8.671], [4.444, -0.239, 12.645], [8.891, 1.582, 11.774], [7.284, 2.848, 10.045], [1.592, 7.232, 10.591], [8.726, 8.864, 16.188], [9.216, 4.729, 6.028], [3.746, 9.859, 6.495], [6.428, 7.874, 8.356], [5.076, 3.48, 5.866], [2.205, 9.547, 5.954], [0.645, 10.102, 5.799], [0.906, 2.618, 6.129], [0.977, 9.071, 8.766], [0.717, 1.18, 5.327], [6.344, 4.323, 13.133], [3.995, 2.358, 6.395], [5.842, 6.102, 6.434], [2.51, 2.918, 6.003], [4.596, 0.791, 8.778], [4.254, 0.914, 10.318], [0.59, 2.769, 7.749], [10.373, 3.712, 5.452], [10.508, 9.436, 11.152], [10.183, 8.895, 5.104], [1.928, 5.126, 14.117], [5.22, 1.492, 14.542], [0.656, 5.176, 11.92], [10.663, 4.121, 21.829], [3.49, 8.947, 18.385], [8.814, 4.034, 17.977], [4.386, 1.212, 17.859], [1.914, -0.014, 22.122], [7.163, 7.895, 23.219], [3.659, 2.648, 23.222], [7.163, 9.369, 21.83], [3.65, 3.58, 18.296], [10.613, 1.449, 19.471], [7.163, 1.396, 21.637], [1.837, 0.165, 19.645], [11.244, 8.844, 15.624], [5.411, 1.352, 23.594], [1.913, 1.357, 23.594], [5.36, 0.25, 19.987], [7.114, 1.673, 19.521], [10.663, 2.65, 23.222], [3.664, 9.371, 21.836], [10.574, 6.661, 19.507], [7.16, 2.647, 23.221], [1.689, 5.478, 19.928], [1.913, 6.605, 23.595], [10.666, 7.899, 23.223], [3.833, 1.272, 15.987], [3.663, 1.399, 21.636], [6.68, 8.356, 18.482], [5.413, -0.015, 22.121], [5.411, 5.233, 22.115], [8.577, 9.51, 18.198], [7.166, 6.645, 21.632], [5.665, 5.591, 19.982], [8.909, 1.352, 23.593], [1.73, 9.623, 17.791], [8.966, 3.365, 16.022], [3.726, 1.929, 19.652], [8.914, 6.602, 23.588], [1.912, 5.238, 22.119], [7.299, 6.74, 19.521], [1.909, 3.799, 23.648], [9.011, 7.985, 19.45], [1.808, 2.682, 19.85], [10.825, 2.8, 17.77], [5.412, 3.793, 23.643], [1.721, 4.185, 18.447], [4.856, 5.987, 17.334], [10.669, 1.401, 21.638], [3.664, 7.897, 23.221], [3.062, 7.243, 15.692], [2.324, 5.2, 16.812], [0.916, 7.823, 18.078], [5.97, 7.012, 13.956], [8.911, 3.794, 23.644], [8.948, 5.435, 19.968], [10.665, 9.371, 21.835], [10.438, 5.431, 17.806], [8.826, 0.224, 19.977], [7.162, 4.118, 21.829], [5.24, 9.736, 18.212], [7.126, 0.358, 17.962], [5.414, 6.6, 23.588], [3.662, 6.648, 21.635], [10.674, 6.651, 21.636], [4.729, 9.942, 16.184], [8.912, 5.233, 22.117], [6.968, 3.063, 17.949], [3.66, 4.121, 21.833], [8.913, -0.017, 22.122], [5.415, 9.042, 23.646], [8.912, 9.043, 23.647], [1.915, 9.047, 23.652], [5.52, 4.412, 18.439], [5.206, 8.443, 15.084], [10.019, 5.929, 14.357], [8.937, 2.714, 19.518], [9.608, 6.355, 10.207], [0.455, 1.505, 12.066], [5.462, 2.878, 19.961], [7.581, 3.676, 14.603], [0.942, 6.754, 16.113], [8.238, 7.105, 14.111], [2.642, 2.758, 15.056], [9.92, 0.557, 14.857], [8.54, 9.786, 11.891], [10.938, 2.172, 15.643], [4.282, 4.815, 15.136], [7.436, 5.554, 17.908], [10.326, 0.061, 17.936], [5.753, 1.994, 12.122], [5.659, 8.147, 12.135]]}, "run_times": ["melt and quench of 2 cells with the learned potential PET-MAD, 64 runs (162 atoms): 2,402 to 5,779 s each on 4 vCPUs (AMD EPYC, Intel Xeon).", "r²SCAN relaxation, 122 runs (162 atoms): 155 to 1,559 s each on 16 vCPUs (AMD EPYC, Intel Xeon).", "HSE06 single point, 3 runs (162 atoms): 502 to 911 s each on 16 vCPUs (AMD EPYC, Intel Xeon)."]}